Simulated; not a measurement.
{"material": "amorphous SiO₂/largely crystalline HfO₂ with an oxide layer of 75% La and 25% Ga", "family": "dipole layers between amorphous silica and largely crystalline hafnia", "design": {"dopant": "La", "codopant": "Ga", "share": 25}, "added_cations_1e14_per_cm2": {"Ga": 1.81, "La": 5.44}, "method": "Learned potentials made this structure. NEP89 quenched the two films, and PET-MAD relaxed them, and then, with every mass set to 25 u, melted the middle of the stack at 5000 K, held it at 3200 K for 4.5 ps, cooled it to 1400 K in 9 ps and then to 100 K, and relaxed it. r²SCAN at 500 eV (PAW, Γ point, dipole correction) then relaxed it for up to 12 steps, towards 0.12 eV/Å. Atoms tagged 0 stayed where the potentials put them, and those tagged 2 moved as one body. The undoped stacks' and crystalline oxides' values were calculated beforehand in the DFT code, with the same PAW files. A threshold shift is the vacuum step of a blank, which is the same stack with a layer of HfO₂, less this stack's.", "check_against_measurements": "This method missed its check: for six elements, differences between mean shifts were 0.32 V off, where 0.25 was allowed and predicting no change gives 0.44. That supports a large change's direction, and not its size. The other quantities are unchecked. No measured shift was compared for Ga.", "limits": "There is no silicon channel, gate metal or fixed charge, and the layer was put at the interface by hand. The potentials have no explicit long-range electrostatics. PET-MAD's energies favour large dipoles more than r²SCAN's do, so it probably exaggerates differences between layers. The slab's free faces can set its gap. The melt's height is fixed by an assumed volume for each oxide, which the added thickness mostly repeats.", "note": "This is one small glass. Its step scatters from glass to glass by 0.6 to 1.2 V, depending on the layer, so only the mean of many is a prediction. A state's shares are as the DFT code divides it among the atoms, and another division would give other shares.", "zero_of_the_shifts": "The blank only adds HfO₂ to HfO₂, which should shift nothing, yet its vacuum step lies 0.26 ± 0.05 V from that of the stack with no layer, for an unknown cause. So the zero of these shifts is unsure by about that much, and those from the blank were mostly more negative than the measured ones.", "threshold_shift_of_all_cells_V": {"mean": -0.557, "standard_error": 0.062, "cells": 128, "mean_from_the_stack_with_no_layer": -0.292}, "r2SCAN": {"vacuum_step_hafnia_less_silica_eV": -2.094, "slab_gap_eV": 3.807, "highest_filled_state_shares": {"O": 0.93, "Si": 0.02, "Hf": 0.02, "La": 0.03, "Ga": 0.0}, "lowest_empty_state_shares": {"O": 0.4, "Si": 0.0, "Hf": 0.6, "La": 0.0, "Ga": 0.0}, "threshold_shift_V": 0.476, "largest_force_left_eV_per_angstrom": 0.069, "dopants": {"Ga": {"effective_coordination_number": 4.44, "oxygen_bond_angstrom": 1.905, "share_of_its_oxygens_on_Si": 0.38, "share_of_its_oxygens_on_Hf": 0.25}, "La": {"effective_coordination_number": 4.7, "oxygen_bond_angstrom": 2.382, "share_of_its_oxygens_on_Si": 0.43, "share_of_its_oxygens_on_Hf": 0.61}}, "Si_O_Si_bridges": 41, "oxygens_on_one_Si": 14, "O_O_bonds": 0}, "structure_from_the_learned_potentials": {"cell_angstrom": [10.5, 10.5, 29.0], "elements": "O O O O Si O Si O O O O O Si O O Si Si Si O Si Si O O O Si O Si O O Si O O O Si O O O O O Si Si O O Si O O O O O Si Si O O O O O O Si Si O Si O O O Si Si O O Si O O Si O O Hf Hf O O O O O O O O O Hf Hf O Hf O Hf Hf Hf Hf O O Hf O Hf O O O O O O O O Hf Hf O Hf Hf Hf O O O Hf O O O O O O Hf O Hf O O O O O O Hf Hf O O O Hf O O O O Hf Hf La La O Ga La O O O O La O O O O O Ga La La O O", "tags": "10110000110111101011100100001110110111110001000101110100000011100101001011211212112221121211122221221211121222221122222121121111121221211112221211111111111111111111", "positions_angstrom": [[1.938, 6.349, 9.972], [8.443, 6.073, 7.711], [3.025, 3.257, 15.857], [6.492, 8.741, 11.715], [9.724, 2.888, 8.192], [2.887, 0.908, 7.897], [4.263, 3.494, 6.864], [10.034, 6.24, 5.701], [0.697, 8.69, 10.106], [3.766, 4.698, 13.27], [4.219, 4.968, 6.198], [9.752, 6.494, 10.154], [3.231, 1.912, 9.171], [8.164, 10.444, 14.798], [7.446, 2.393, 16.438], [7.697, 0.242, 5.722], [4.99, 1.79, 11.412], [8.454, 5.959, 6.078], [8.518, 0.255, 11.393], [6.557, 3.773, 16.489], [4.801, 5.378, 12.231], [3.634, 6.554, 8.059], [2.22, 6.694, 5.895], [0.048, 1.827, 11.82], [1.938, 1.7, 6.81], [7.77, 4.581, 5.487], [6.352, 8.117, 5.981], [4.83, 7.526, 5.837], [7.631, 4.898, 9.916], [6.998, 10.187, 11.184], [6.341, 4.81, 12.25], [3.028, 2.708, 6.108], [8.906, 8.828, 8.877], [8.937, 5.52, 9.155], [8.655, 2.882, 7.005], [9.241, 1.91, 9.407], [7.93, 7.734, 14.097], [5.686, 4.145, 15.17], [2.049, 2.492, 10.065], [9.178, 1.735, 11.026], [7.491, 9.409, 8.365], [9.236, 10.458, 5.278], [0.541, 7.594, 7.796], [4.919, 8.297, 11.848], [6.641, 9.567, 5.249], [3.904, 3.24, 8.457], [10.012, 4.357, 8.827], [6.709, 10.068, 9.602], [6.643, 8.289, 7.564], [3.529, 6.573, 9.705], [7.048, 3.918, 11.077], [4.216, 7.892, 10.4], [7.672, 0.173, 7.356], [0.869, 6.819, 12.235], [0.144, 10.117, 7.563], [0.609, 8.67, 5.394], [5.844, 3.1, 6.693], [0.024, 8.908, 8.644], [0.727, 7.261, 6.195], [7.322, 1.73, 5.17], [0.675, 7.123, 10.681], [10.459, 2.253, 16.223], [4.169, 5.379, 10.691], [1.306, 0.767, 5.638], [0.179, 10.134, 5.933], [8.74, 8.879, 14.902], [0.671, 2.4, 7.611], [5.83, 2.968, 10.627], [3.73, 6.478, 6.462], [7.495, 7.1, 5.435], [4.203, 1.097, 10.181], [7.357, 3.101, 6.076], [7.868, 0.172, 17.684], [4.888, 5.346, 20.117], [7.387, 7.138, 23.402], [0.992, 6.994, 19.663], [2.808, 10.243, 19.295], [8.535, 1.889, 23.83], [5.044, 7.158, 17.843], [8.861, 3.64, 22.017], [7.398, 5.137, 19.706], [0.063, 8.892, 20.057], [3.285, 5.385, 23.828], [0.887, 3.636, 21.824], [0.848, 8.888, 23.783], [0.999, 0.313, 19.715], [3.7, 9.73, 14.68], [8.536, 8.887, 23.83], [9.152, 1.838, 17.738], [6.136, 3.641, 21.818], [3.912, 8.931, 18.242], [6.091, 3.583, 19.731], [8.991, 8.947, 18.379], [7.388, 3.639, 23.404], [3.291, 8.892, 23.826], [6.095, 8.89, 23.771], [4.727, 8.891, 22.297], [1.269, 5.36, 16.139], [9.979, 8.889, 22.308], [3.29, 1.889, 23.826], [1.979, 5.131, 19.259], [3.606, 3.639, 22.009], [8.53, 8.431, 16.443], [9.719, 3.748, 18.298], [0.923, 3.346, 13.836], [3.611, 7.139, 22.017], [8.248, 2.972, 11.611], [4.726, 1.891, 22.297], [7.39, 0.138, 23.403], [0.846, 1.89, 23.785], [9.978, 1.89, 22.309], [2.14, 3.637, 23.407], [6.537, 0.345, 19.614], [3.24, 7.768, 15.051], [8.86, 7.142, 22.012], [6.09, 5.39, 23.774], [2.14, 7.139, 23.408], [6.137, 7.137, 21.816], [0.889, 7.142, 21.823], [2.45, 7.56, 18.439], [3.61, 0.142, 22.01], [7.536, 5.062, 16.764], [1.812, 2.207, 18.924], [2.145, 0.138, 23.409], [4.951, 1.322, 15.267], [6.577, 0.335, 16.04], [7.823, 9.405, 19.927], [10.316, 0.14, 18.096], [5.001, 1.881, 20.144], [0.843, 5.393, 23.775], [5.41, 0.062, 17.942], [8.533, 5.392, 23.827], [4.724, 5.388, 22.299], [6.077, 6.983, 19.666], [6.094, 1.892, 23.771], [5.065, 8.78, 20.059], [10.1, 5.469, 20.189], [8.78, 5.601, 18.363], [10.299, 8.99, 14.495], [8.863, 0.139, 22.018], [0.889, 0.138, 21.828], [6.138, 0.138, 21.817], [0.685, 3.641, 19.721], [9.974, 5.392, 22.303], [1.197, 7.116, 14.501], [1.73, 3.756, 11.797], [2.121, 0.296, 14.293], [4.284, 3.041, 14.399], [3.283, 5.512, 17.42], [3.22, 9.966, 16.694], [7.506, 2.146, 19.301], [4.05, 2.292, 12.633], [7.673, 7.309, 18.547], [6.23, 6.968, 15.218], [5.684, 9.18, 15.42], [10.178, 7.104, 18.166], [5.028, 6.912, 12.747], [10.158, 1.86, 20.215], [4.084, 9.326, 12.715], [1.153, 3.604, 15.604], [0.082, 0.978, 14.053], [3.562, 1.597, 17.536], [5.439, 3.649, 17.736], [6.092, 0.762, 11.975]]}, "structure_after_r2SCAN": {"cell_angstrom": [10.5, 10.5, 29.0], "elements": "O O O O Si O Si O O O O O Si O O Si Si Si O Si Si O O O Si O Si O O Si O O O Si O O O O O Si Si O O Si O O O O O Si Si O O O O O O Si Si O Si O O O Si Si O O Si O O Si O O Hf Hf O O O O O O O O O Hf Hf O Hf O Hf Hf Hf Hf O O Hf O Hf O O O O O O O O Hf Hf O Hf Hf Hf O O O Hf O O O O O O Hf O Hf O O O O O O Hf Hf O O O Hf O O O O Hf Hf La La O Ga La O O O O La O O O O O Ga La La O O", "tags": "10110000110111101011100100001110110111110001000101110100000011100101001011211212112221121211122221221211121222221122222121121111121221211112221211111111111111111111", "positions_angstrom": [[1.943, 6.366, 9.99], [8.443, 6.073, 7.711], [2.979, 3.533, 15.713], [6.456, 8.801, 11.668], [9.724, 2.888, 8.192], [2.887, 0.908, 7.897], [4.263, 3.494, 6.864], [10.034, 6.24, 5.701], [0.71, 8.719, 10.099], [3.67, 4.834, 13.149], [4.219, 4.968, 6.198], [9.763, 6.508, 10.134], [3.228, 1.91, 9.159], [8.118, 10.736, 14.592], [7.417, 2.704, 16.244], [7.697, 0.242, 5.722], [5.004, 1.854, 11.34], [8.454, 5.959, 6.078], [8.507, 0.301, 11.381], [6.521, 4.072, 16.263], [4.785, 5.447, 12.157], [3.634, 6.554, 8.059], [2.22, 6.694, 5.895], [0.042, 1.915, 11.728], [1.938, 1.7, 6.81], [7.77, 4.581, 5.487], [6.352, 8.117, 5.981], [4.83, 7.526, 5.837], [7.629, 4.949, 9.909], [6.986, 10.245, 11.162], [6.286, 4.809, 12.198], [3.028, 2.708, 6.108], [8.905, 8.826, 8.881], [8.942, 5.53, 9.146], [8.655, 2.882, 7.005], [9.19, 1.92, 9.379], [7.922, 8.01, 13.881], [5.631, 4.439, 14.97], [2.033, 2.489, 10.022], [9.148, 1.78, 10.994], [7.491, 9.409, 8.365], [9.236, 10.458, 5.278], [0.541, 7.594, 7.796], [4.888, 8.364, 11.767], [6.641, 9.567, 5.249], [3.904, 3.24, 8.457], [10.012, 4.357, 8.827], [6.709, 10.108, 9.58], [6.643, 8.289, 7.564], [3.528, 6.611, 9.676], [7.031, 3.943, 11.032], [4.187, 7.953, 10.331], [7.672, 0.173, 7.356], [0.837, 6.883, 12.212], [0.144, 10.117, 7.563], [0.609, 8.67, 5.394], [5.844, 3.1, 6.693], [0.024, 8.908, 8.644], [0.727, 7.261, 6.195], [7.322, 1.73, 5.17], [0.669, 7.16, 10.657], [10.428, 2.531, 16.076], [4.21, 5.423, 10.608], [1.306, 0.767, 5.638], [0.179, 10.134, 5.933], [8.663, 9.169, 14.715], [0.671, 2.4, 7.611], [5.864, 2.976, 10.5], [3.73, 6.478, 6.462], [7.495, 7.1, 5.435], [4.203, 1.099, 10.161], [7.357, 3.101, 6.076], [7.805, 0.494, 17.517], [4.799, 5.668, 19.86], [7.286, 7.463, 23.137], [0.909, 7.318, 19.392], [2.728, 10.527, 19.068], [8.434, 2.214, 23.565], [5.008, 7.469, 17.598], [8.76, 3.965, 21.752], [7.322, 5.449, 19.462], [-0.048, 9.2, 19.819], [3.183, 5.71, 23.562], [0.786, 3.961, 21.559], [0.747, 9.213, 23.518], [0.928, 0.621, 19.456], [3.66, 9.933, 14.533], [8.435, 9.212, 23.565], [9.102, 2.145, 17.564], [6.034, 3.966, 21.552], [3.837, 9.232, 17.988], [6.031, 3.903, 19.484], [8.894, 9.264, 18.164], [7.286, 3.964, 23.138], [3.189, 9.217, 23.561], [5.993, 9.215, 23.506], [4.625, 9.216, 22.032], [1.202, 5.615, 15.976], [9.877, 9.214, 22.043], [3.188, 2.214, 23.561], [1.888, 5.447, 19.013], [3.505, 3.964, 21.744], [8.313, 8.74, 16.244], [9.648, 4.076, 18.053], [0.872, 3.559, 13.684], [3.51, 7.464, 21.752], [8.225, 3.01, 11.599], [4.625, 2.216, 22.031], [7.289, 0.462, 23.138], [0.744, 2.215, 23.52], [9.877, 2.215, 22.044], [2.039, 3.962, 23.142], [6.464, 0.654, 19.386], [3.205, 7.987, 15.053], [8.758, 7.467, 21.747], [5.988, 5.714, 23.509], [2.039, 7.464, 23.142], [6.036, 7.462, 21.55], [0.788, 7.466, 21.558], [2.396, 7.86, 18.218], [3.508, 0.466, 21.745], [7.49, 5.371, 16.535], [1.741, 2.506, 18.74], [2.043, 0.463, 23.143], [4.92, 1.624, 15.119], [6.532, 0.625, 15.841], [7.718, 9.683, 19.72], [10.258, 0.412, 17.845], [4.902, 2.206, 19.873], [0.741, 5.718, 23.51], [5.362, 0.337, 17.724], [8.431, 5.716, 23.561], [4.622, 5.713, 22.034], [6.003, 7.301, 19.417], [5.993, 2.216, 23.505], [4.962, 9.086, 19.819], [10.008, 5.802, 19.934], [8.724, 5.921, 18.131], [10.247, 9.247, 14.436], [8.761, 0.464, 21.752], [0.787, 0.463, 21.562], [6.036, 0.463, 21.552], [0.608, 3.967, 19.463], [9.873, 5.717, 22.037], [1.127, 7.379, 14.412], [1.716, 3.88, 11.652], [2.12, 0.494, 14.059], [4.241, 3.269, 14.251], [3.254, 5.826, 17.182], [3.14, 10.328, 16.501], [7.426, 2.466, 19.107], [4.078, 2.458, 12.513], [7.622, 7.611, 18.34], [6.264, 7.248, 15.097], [5.634, 9.472, 15.246], [10.117, 7.43, 17.883], [5.022, 6.98, 12.665], [10.041, 2.173, 19.924], [4.021, 9.386, 12.605], [1.11, 3.863, 15.435], [0.069, 1.185, 13.946], [3.547, 1.92, 17.4], [5.4, 3.966, 17.506], [6.081, 0.825, 11.952]]}, "run_times": ["melt and quench of 2 cells with the learned potential PET-MAD, 64 runs (164 atoms): 2,234 to 7,259 s each on 4 vCPUs (AMD EPYC, Intel Xeon).", "r²SCAN relaxation, 128 runs (164 atoms): 120 to 1,363 s each on 16 vCPUs (AMD EPYC, Intel Xeon).", "HSE06 single point, 4 runs (164 atoms): 431 to 812 s each on 16 vCPUs (AMD EPYC, Intel Xeon)."]}